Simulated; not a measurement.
{"formula": "Mg5Si2O8F2", "space_group": "P2_1/c", "property": "Raman spectrum", "method": {"name": "harmonic modes at Γ, from force constants, Born charges and Raman tensors by perturbation theory in r²SCAN, with Placzek's formula for a powder's areas at 532 nm and 300 K, off resonance", "program": "The DFT code, with our own scripts for the modes, their symmetries and their areas", "known_error": "In our tests on 40 insulators, half of 110 measured Raman lines were met within 1.4%, and nine in ten within 7%; the line of largest area was the one that is measured strongest in 8 of 10 crystals (whose spectra we took from memory), and no efficiency was set against a measured one."}, "notes": ["Strongest means of largest area. Widths aren't calculated, and a narrow line may stand taller.", "Only a few kinds of bond are examined in naming a mode's motion, so it may also stretch others.", "The remaining notes are on the crystal's structure and ground state.", "The gap in r²SCAN is typically 20 to 30% too narrow, by our tests."], "values": {"lines_allowed_by_symmetry": 48, "strongest_line_cm-1": 845, "strongest_line_percent_of_area": 60, "strongest_line_efficiency_1e-9_per_cm_per_sr": 28, "total_efficiency_1e-9_per_cm_per_sr": 47, "lines": [{"frequency_cm-1": 156, "symmetry": "Ag", "area_percent_of_strongest": "<1", "kinetic_energy_and_motion": "Mg 39%, O 37%, Si 17%"}, {"frequency_cm-1": 156, "symmetry": "Bg", "area_percent_of_strongest": "<1", "kinetic_energy_and_motion": "O 40%, Mg 35%, Si 20%"}, {"frequency_cm-1": 181, "symmetry": "Ag", "area_percent_of_strongest": 2, "kinetic_energy_and_motion": "O 35%, Mg 28%, Si 22%"}, {"frequency_cm-1": 185, "symmetry": "Bg", "area_percent_of_strongest": "<1", "kinetic_energy_and_motion": "F 45%, O 23%, Mg 22%"}, {"frequency_cm-1": 201, "symmetry": "Ag", "area_percent_of_strongest": "<1", "kinetic_energy_and_motion": "F 58%, O 19%"}, {"frequency_cm-1": 214, "symmetry": "Bg", "area_percent_of_strongest": "<1", "kinetic_energy_and_motion": "O 48%, Mg 25%"}, {"frequency_cm-1": 222, "symmetry": "Bg", "area_percent_of_strongest": "<1", "kinetic_energy_and_motion": "O 51%, Mg 28%"}, {"frequency_cm-1": 224, "symmetry": "Bg", "area_percent_of_strongest": "<1", "kinetic_energy_and_motion": "Mg 32%, F 29%, O 27%"}, {"frequency_cm-1": 235, "symmetry": "Ag", "area_percent_of_strongest": "<1", "kinetic_energy_and_motion": "Mg 56%, O 22%, F 18%"}, {"frequency_cm-1": 253, "symmetry": "Ag", "area_percent_of_strongest": "<1", "kinetic_energy_and_motion": "O 55%, Mg 22%, F 17%"}, {"frequency_cm-1": 260, "symmetry": "Bg", "area_percent_of_strongest": "<1", "kinetic_energy_and_motion": "Mg 62%, F 20%"}, {"frequency_cm-1": 266, "symmetry": "Ag", "area_percent_of_strongest": "<1", "kinetic_energy_and_motion": "O 38%, Si 23%, F 20%"}, {"frequency_cm-1": 281, "symmetry": "Ag", "area_percent_of_strongest": 2, "kinetic_energy_and_motion": "Mg 58%, O 21%"}, {"frequency_cm-1": 288, "symmetry": "Bg", "area_percent_of_strongest": "<1", "kinetic_energy_and_motion": "Mg 35%, O 33%, F 24%"}, {"frequency_cm-1": 303, "symmetry": "Ag", "area_percent_of_strongest": "<1", "kinetic_energy_and_motion": "O 62%, Mg 30%"}, {"frequency_cm-1": 321, "symmetry": "Bg", "area_percent_of_strongest": "<1", "kinetic_energy_and_motion": "Mg 38%, O 32%, F 24%"}, {"frequency_cm-1": 326, "symmetry": "Ag", "area_percent_of_strongest": "<1", "kinetic_energy_and_motion": "O 44%, Mg 38%"}, {"frequency_cm-1": 332, "symmetry": "Ag", "area_percent_of_strongest": "<1", "kinetic_energy_and_motion": "O 53%, Mg 41%; stretches Mg–O"}, {"frequency_cm-1": 340, "symmetry": "Bg", "area_percent_of_strongest": "<1", "kinetic_energy_and_motion": "Mg 38%, O 38%, F 18%"}, {"frequency_cm-1": 347, "symmetry": "Ag", "area_percent_of_strongest": "<1", "kinetic_energy_and_motion": "Mg 51%, F 27%, O 15%"}, {"frequency_cm-1": 351, "symmetry": "Bg", "area_percent_of_strongest": "<1", "kinetic_energy_and_motion": "O 54%, Mg 37%; stretches Mg–O"}, {"frequency_cm-1": 369, "symmetry": "Bg", "area_percent_of_strongest": "<1", "kinetic_energy_and_motion": "O 60%, Mg 30%"}, {"frequency_cm-1": 380, "symmetry": "Bg", "area_percent_of_strongest": "<1", "kinetic_energy_and_motion": "Mg 56%, O 30%"}, {"frequency_cm-1": 381, "symmetry": "Ag", "area_percent_of_strongest": "<1", "kinetic_energy_and_motion": "O 48%, Mg 33%, F 18%; stretches Mg–O"}, {"frequency_cm-1": 390, "symmetry": "Bg", "area_percent_of_strongest": "<1", "kinetic_energy_and_motion": "O 72%; turns SiO₄ groups"}, {"frequency_cm-1": 392, "symmetry": "Ag", "area_percent_of_strongest": 2, "kinetic_energy_and_motion": "O 65%, Mg 31%"}, {"frequency_cm-1": 420, "symmetry": "Ag", "area_percent_of_strongest": 4, "kinetic_energy_and_motion": "Mg 56%, O 25%, F 15%"}, {"frequency_cm-1": 421, "symmetry": "Bg", "area_percent_of_strongest": "<1", "kinetic_energy_and_motion": "F 58%, Mg 25%, O 15%; stretches Mg–F"}, {"frequency_cm-1": 428, "symmetry": "Ag", "area_percent_of_strongest": "<1", "kinetic_energy_and_motion": "F 46%, O 37%, Mg 17%; stretches Mg–F"}, {"frequency_cm-1": 439, "symmetry": "Ag", "area_percent_of_strongest": "<1", "kinetic_energy_and_motion": "O 59%, Mg 34%; stretches Mg–O"}, {"frequency_cm-1": 449, "symmetry": "Bg", "area_percent_of_strongest": 1, "kinetic_energy_and_motion": "O 62%, Mg 26%; stretches Mg–O"}, {"frequency_cm-1": 458, "symmetry": "Bg", "area_percent_of_strongest": "<1", "kinetic_energy_and_motion": "Mg 55%, O 22%, F 19%; stretches Mg–F and Mg–O"}, {"frequency_cm-1": 477, "symmetry": "Ag", "area_percent_of_strongest": "<1", "kinetic_energy_and_motion": "O 71%, F 16%; stretches Mg–O"}, {"frequency_cm-1": 484, "symmetry": "Bg", "area_percent_of_strongest": "<1", "kinetic_energy_and_motion": "O 86%; bends SiO₄ groups"}, {"frequency_cm-1": 550, "symmetry": "Ag", "area_percent_of_strongest": 2, "kinetic_energy_and_motion": "O 74%, Si 17%; bends SiO₄ groups"}, {"frequency_cm-1": 567, "symmetry": "Bg", "area_percent_of_strongest": 1, "kinetic_energy_and_motion": "O 72%; bends SiO₄ groups"}, {"frequency_cm-1": 578, "symmetry": "Bg", "area_percent_of_strongest": 1, "kinetic_energy_and_motion": "O 84%; bends SiO₄ groups"}, {"frequency_cm-1": 582, "symmetry": "Ag", "area_percent_of_strongest": 2, "kinetic_energy_and_motion": "O 80%; bends SiO₄ groups"}, {"frequency_cm-1": 610, "symmetry": "Ag", "area_percent_of_strongest": 12, "kinetic_energy_and_motion": "O 73%, Si 25%; bends SiO₄ groups"}, {"frequency_cm-1": 637, "symmetry": "Bg", "area_percent_of_strongest": "<1", "kinetic_energy_and_motion": "O 69%, Si 22%; bends SiO₄ groups"}, {"frequency_cm-1": 845, "symmetry": "Ag", "area_percent_of_strongest": 100, "kinetic_energy_and_motion": "O 98%; stretches Si–O symmetrically"}, {"frequency_cm-1": 857, "symmetry": "Bg", "area_percent_of_strongest": "<1", "kinetic_energy_and_motion": "O 97%; stretches Si–O symmetrically"}, {"frequency_cm-1": 874, "symmetry": "Bg", "area_percent_of_strongest": 5, "kinetic_energy_and_motion": "O 60%, Si 40%; stretches Si–O antisymmetrically"}, {"frequency_cm-1": 875, "symmetry": "Ag", "area_percent_of_strongest": 6, "kinetic_energy_and_motion": "O 59%, Si 40%; stretches Si–O antisymmetrically"}, {"frequency_cm-1": 934, "symmetry": "Bg", "area_percent_of_strongest": 3, "kinetic_energy_and_motion": "O 57%, Si 41%; stretches Si–O antisymmetrically"}, {"frequency_cm-1": 942, "symmetry": "Ag", "area_percent_of_strongest": 4, "kinetic_energy_and_motion": "O 55%, Si 43%; stretches Si–O antisymmetrically"}, {"frequency_cm-1": 974, "symmetry": "Ag", "area_percent_of_strongest": 10, "kinetic_energy_and_motion": "O 56%, Si 43%; stretches Si–O antisymmetrically"}, {"frequency_cm-1": 984, "symmetry": "Bg", "area_percent_of_strongest": "<1", "kinetic_energy_and_motion": "O 57%, Si 43%; stretches Si–O antisymmetrically"}], "optical_modes_by_where_symmetry_allows_them": {"Raman": "24Ag + 24Bg", "infrared": "26Au + 25Bu"}, "mean_electronic_permittivity": 2.56}, "structure": {"cell": {"a": 7.784, "b": 4.726, "c": 10.232, "beta": 109.22}, "sites": [["Mg", "2a", 0, 0, 0], ["Mg", "4e", 0.1983, 0.0077, 0.3282], ["Mg", "4e", 0.4202, 0.0077, 0.1128], ["Si", "4e", 0.2041, 0.5768, 0.1443], ["O", "4e", 0.026, 0.725, 0.1678], ["O", "4e", 0.2066, 0.2353, 0.1453], ["O", "4e", 0.2079, 0.7218, 0.9991], ["O", "4e", 0.3762, 0.731, 0.2604], ["F", "4e", 0.3944, 0.2235, 0.9399]], "relaxed_in": "r²SCAN", "starting_structure": "a measured one from the Crystallography Open Database"}, "ground_state": {"method": "r²SCAN", "program": "dft", "energy_above_hull_meV_per_atom": 0, "magnetic_order": "none"}, "notes_on_the_results": {"notes": ["In the vibration at 845 cm⁻¹, with the largest move of an atom taken as 0.1 Å, the first-order changes of length include +0.06 to +0.11 Å for Si–O (1.61 to 1.65 Å long, and changing most at 1.65) and −0.07 to +0.01 Å for Mg–O (1.99 to 2.20 Å long, and changing most at 2.04).", "For the three strongest lines, the sites with at least 15% of the kinetic energy are: O3 (36%), O2 (22%), O1 (22%) and O4 (19%) in the Ag line at 845 cm⁻¹; Si (25%), O3 (22%), O4 (21%) and O1 (16%) in the Ag line at 610 cm⁻¹; Si (43%) and O2 (43%) in the Ag line at 974 cm⁻¹. An element's sites are numbered in the structure's order.", "A separate calculation of its harmonic spectrum, by frozen waves, found no imaginary mode at its own wavevectors."]}, "run_times": {"this_property": ["r²SCAN DFPT Γ-point phonons, permittivity and Born charges with their ground state (34 atoms, 32 k-points, further k-points of its own for the field's response): 88 s on 16 vCPUs (AMD EPYC).", "r²SCAN DFPT Raman tensors and χ⁽²⁾ with their ground state (34 atoms, 16 k-points, 45-point k-mesh for the density and further k-points of its own for the field's response): 2.3 min on 16 vCPUs (AMD EPYC).", "Together these used 60 vCPU-minutes."]}}